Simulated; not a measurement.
{"formula": "GaBi", "space_group": "C2/m", "property": "optical response and colour of a metal", "method": {"name": "r²SCAN+rVV10", "program": "dft", "known_error": "In our tests on 21 metals, its reflectance near 633 nm missed the measured one by 4 percentage points in the median, but by 19 to 28 in copper, TiN and AuAl₂, and in an earlier test by 38 in VN."}, "notes": ["The spectrum is that of independent particles, without local fields or spin–orbit coupling. The free electrons' damping isn't calculated, but taken as 0.1 eV. The transitions between bands are smeared by 0.1 eV, and their lifetimes, which would smooth peaks and dips, are left out.", "A reflectance is a flat surface's at normal incidence, and the colour is that of its mirror reflection in daylight. They and ε are means over polarisations. The film is free-standing and has that mean ε, and the sunlight is AM1.5G. The sphere is far smaller than the wavelength, and a value for a range is a mean over photon energy.", "The lowest plasmon is taken as the first energy at which ε₁ rises through zero with an ε₂ under 2, or under 5 if that zero is sharp. The strongest peak of energy loss can lie far higher. Over 8 eV ε₁ often grazes zero, so the plasmon can be many eV wide, and another zero could have counted. Its energy hasn't been tested against measurement.", "The remaining notes are on the crystal's structure and ground state.", "The crystal's structure is within 0.1 Å of space group Immm."], "caution": "The crystal's structure or ground state is in some doubt; see the notes after the results.", "structure": {"cell": {"a": 20.054, "b": 3.215, "c": 3.311, "beta": 99.08}, "sites": [["Ga", "4i", 0.2123, 0, 0.214], ["Bi", "4i", 0.0851, 0, 0.5898]], "relaxed_in": "r²SCAN+rVV10", "starting_structure": "a calculated one from the Alexandria database"}, "values": {"unscreened_plasma_energy_of_free_electrons_eV": 8.93, "least_unscreened_plasma_energy_over_polarisations_eV": 6.11, "polarisation_of_plasmon_and_onset": "in the direction in which the crystal conducts best", "lowest_plasmon_eV": 13.91, "interband_onset_eV": null, "reflectance_percent": {"450 nm": 79, "550 nm": 85, "633 nm": 85, "650 nm": 85}, "permittivity_at_633_nm": {"ε1": -35, "ε2": 24}, "interband_ε2": {"0.5 eV": 72, "0.75 eV": 38, "1 eV": 35, "1.25 eV": 31, "1.5 eV": 35, "2 eV": 21, "3 eV": 11, "5 eV": 2.9}, "plasmonic_quality_−ε1/ε2_at_633_nm": 1.5, "colour_CIELAB": {"L*": 94, "a*": -1, "b*": 4, "C*": 4}, "sunlight_absorbed_by_an_opaque_piece_percent": 17, "daylight_through_a_10_nm_film_percent": 16, "width_of_hyperbolic_range_eV": 0.0, "absorption_of_a_small_sphere_in_water_um2_per_um3": {"400 to 700 nm": 7.5, "700 to 1350 nm": 1.6}, "mean_interband_ε2_from_800_to_2500_nm": 39}, "ground_state": {"method": "r²SCAN+rVV10", "program": "dft", "energy_above_hull_meV_per_atom": 122, "magnetic_order": "none"}, "notes_on_the_results": {"notes": ["The free electrons' plasma energy is 8.93 eV (10.1 along b, 10.0 along c and 6.1 perpendicular to the bc plane). The plasmon is given for light polarised in the direction in which the crystal conducts best. With the transitions between bands, the lowest plasmon lies at 13.91 eV, where that polarisation's ε₁ rises through zero and ε₂, with the free electrons' part, is 0.35.", "For light polarised in the direction in which the crystal conducts best, the ε₂ of the transitions between bands is already over 1 at 0.3 eV, the lowest energy that is looked at, so no onset is given. A clear window, in which it stays under 1 just above the plasmon, is looked for only where the plasmon lies under 5 eV.", "At 633 nm, by axis, ε is −45 + 26i at 4° from c, −31 + 8.7i at 3° from b and −30 + 38i nearly perpendicular to the bc plane. Depending on the polarisation, the reflectance runs from 78 to 91%, a contrast of 13 points.", "The absorption of a small sphere of it in water has no strong, clear peak between 0.5 and 5 eV, but rises to 111 μm² per μm³ by 5 eV. The sphere's plasmon needs ε₁ near −3.5 and a small ε₂.", "From 0.92 eV to 1.16 eV, ε₁ is negative for one polarisation and positive for another. But to count as hyperbolic it has to be larger in size than ε₂ in both, and no such range is 0.05 eV wide. Within that stretch it comes nearest at 1.04 eV, where ε is −111 + 28i along b and 9.9 + 57i perpendicular to the bc plane.", "The remaining notes are on the crystal's structure and ground state.", "The crystal's relaxation began in space group P-1 with 4 atoms in the primitive cell, and ended within 0.03 Å of the higher symmetry of space group C2/m.", "Another structure of this formula, one from the Materials Project in space group F-43m, lies 118 meV per atom below the crystal."]}, "run_times": {"this_property": ["r²SCAN+rVV10 single point with independent-particle optics (4 atoms, 616 k-points, 308-point k-mesh for the optics, 61 bands, k·p interpolation between the k-points): 50 s on 16 vCPUs (AMD EPYC)."]}}